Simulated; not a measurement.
{"formula": "TlCaHfF7", "space_group": "Cmcm", "property": "relaxed structure and formation energy", "method": {"name": "r²SCAN", "program": "our DFT code", "known_error": "On oxides and halides in our tests, it missed measured formation enthalpies by 0.07 eV per atom and volumes by 1% on average. Its competing phases and elements may have used any of our builds. Put on one zero, their energies agreed within 0.13 meV per atom in nine of ten, but about one magnetic run in fifty ended in another state."}, "notes": ["A learned potential took the relaxation's first steps, and DFT finished it. No distortion of lower symmetry was looked for, except any that an order of spins or orbitals brings, so the crystal may be unstable against one.", "The values with spin–orbit coupling rest on a further run, with no atom moved. All the others leave it out. In our tests on six compounds, our DFT code and VASP differed by 0.01 eV per atom on average in the coupling's effect on the formation energy.", "The hull is built from a list of measured and predicted phases of these elements, in the same method. Most of those were relaxed by a learned potential and then loosely by DFT, which in a few left the potential's cell as it was.", "In our tests the cohesive energies of 22 transition metals missed by 0.4 eV per atom on average, and a compound carries its elements' errors in proportion.", "Without spin–orbit coupling, which lowers free atoms of Tl, Pb, Bi and Po, the cohesive energy is too high.", "A label such as F1 counts that element's sites, in the structure's order.", "The formation energy is relative to hcp Tl, fcc Ca, hcp Hf and F₂ molecules.", "Our list of phases has no other structure of this formula, so none was compared.", "The relaxed crystal is itself among the listed phases, one from the Materials Project.", "The gap of a halide in r²SCAN is typically 25 to 35% too narrow, by our tests.", "With spin–orbit coupling a gap in r²SCAN is usually too narrow, so it needn't be nearer the real one than the gap without."], "values": {"formation_energy_eV_per_atom": -3.74, "energy_above_hull_meV_per_atom": 0, "cohesive_energy_eV_per_atom": 5.41, "band_gap_eV": 5.92, "gap_is_direct": false, "least_direct_gap_eV": 6.0, "density_g_per_cm3": 5.69, "volume_Å3_per_atom": 16.23, "magnetic_order": "none", "formation_energy_with_spin_orbit_eV_per_atom": -3.717, "band_gap_with_spin_orbit_eV": 5.6, "least_direct_gap_with_spin_orbit_eV": 5.68, "dimensions_of_bonding": 3, "is_polar": false, "nearest_neighbours_Å": {"Hf–F": 2.01, "Ca–F": 2.25, "Tl–F": 2.96}, "neighbours": {"Tl": "10 F (4 at 2.96, 4 at 3.02 and 2 at 3.28 Å)", "Ca": "7 F (3 at 2.25, 2 at 2.28 and 2 at 2.34 Å) [CaF₇ pentagonal bipyramid]", "Hf": "7 F at 2.01 to 2.10 Å [HfF₇ pentagonal bipyramid]", "F1": "1 Hf at 2.03 Å and 1 Ca at 2.25 Å", "F2": "1 Hf at 2.01 Å, 1 Ca at 2.25 Å and 1 Tl at 3.28 Å", "F3 and F4": "1 Hf at 2.09 to 2.10 Å, 1 Ca at 2.28 to 2.34 Å and 2 Tl at 2.96 to 3.02 Å"}, "shortest_distances_of_other_pairs_Å": {"Ca–Hf": 3.67, "Tl–Hf": 4.0}, "lowest_mixture_of_other_formulas": [{"formula": "Ca5Hf3F22", "space_group": "P2_12_12", "share_of_atoms": 0.5, "formation_energy_eV_per_atom": -4.193, "structure_is_by_analogy": true}, {"formula": "Tl2HfF6", "space_group": "C2/c", "share_of_atoms": 0.45, "formation_energy_eV_per_atom": -3.176, "structure_is_by_analogy": true}, {"formula": "CaF2", "space_group": "Fm-3m", "share_of_atoms": 0.05, "formation_energy_eV_per_atom": -4.245, "structure_is_from": "the Materials Project"}], "energy_above_that_mixture_meV_per_atom": -2}, "structure": {"cell": {"a": 6.876, "b": 11.097, "c": 8.507}, "sites": [["Tl", "4a", 0, 0, 0], ["Ca", "4c", 0, 0.3101, 0.25], ["Hf", "4c", 0, 0.6952, 0.25], ["F", "4c", 0, 0.5126, 0.25], ["F", "8f", 0, 0.2955, 0.5142], ["F", "8g", 0.1751, 0.8499, 0.25], ["F", "8g", 0.2078, 0.1435, 0.25]], "relaxed_in": "r²SCAN", "before_relaxation": {"source": "a calculated one from the Materials Project", "space_group": "Cmcm", "cell": {"a": 6.957, "b": 11.301, "c": 8.604}, "sites": [["Tl", "4a", 0, 0, 0], ["Ca", "4c", 0, 0.3095, 0.25], ["Hf", "4c", 0, 0.6931, 0.25], ["F", "4c", 0, 0.5124, 0.25], ["F", "8f", 0, 0.2972, 0.5159], ["F", "8g", 0.1747, 0.8458, 0.25], ["F", "8g", 0.2087, 0.1424, 0.25]]}}, "notes_on_the_results": {"notes": ["Through its 10 F, Tl shares faces with 2 Tl, 2 Ca and 2 Hf, and corners with 4 Ca and 4 Hf. Through its 7 F, Ca shares faces with 2 Tl, edges with 2 Hf, and corners with 4 Tl and 3 Hf. Through its 7 F, Hf shares faces with 2 Tl, edges with 2 Ca, and corners with 4 Tl and 3 Ca.", "No moments survive from a start with parallel spins.", "The band gap is indirect, from the zone-boundary point k = (0, 1, 0) to the zone-boundary point k = (0.5, 0.5, 0). The least direct gap lies at the zone-boundary point k = (0.5, 0.5, 0). Here k is in the reciprocal axes of the conventional cell."]}, "run_times": {"relaxation_and_ground_state": ["Our DFT code, r²SCAN single point, 2 runs (20 atoms): 5 s (3×3×3 k-mesh) and 32 s (36 k-points, spin-polarised) on 4 vCPUs.", "Our DFT code, r²SCAN relaxation (20 atoms, 36 k-points, 5 steps): 27 s on 4 vCPUs (Intel Xeon Platinum 8259CL).", "Our DFT code, r²SCAN relaxation (20 atoms, 144 k-points, 2 steps): 3 s on one H100 GPU.", "Our DFT code, r²SCAN single point with band energies (20 atoms, 36 k-points, bands at 48 k-points): 9 s on 16 vCPUs (AMD EPYC).", "Our DFT code, r²SCAN single point with band energies, 2 runs (20 atoms, 36 k-points, bands at 20 k-points): 10 to 15 s each on 4 vCPUs.", "Our DFT code, r²SCAN+SOC single point with band energies, 2 runs (20 atoms, 3×3×3 k-mesh): 11 s (with a search for the band edges over many further k-points) and 13 s (bands at 11 k-points) on 16 vCPUs.", "Together these used 15 vCPU-minutes and 3 s of an H100."]}}